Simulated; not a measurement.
{"formula": "Cu2BeSiSe4", "space_group": "I-42m", "property": "point defect", "of": {"defect": "F on Se's site"}, "method": {"name": "HSE06 supercell at one k-point, with the atoms held where r²SCAN left them after a search in PBEsol, and corrected for its size", "program": "VASP 6.6.1, with our DFT code for the band gap and the permittivities, and pydefect 0.10.1 for the correction"}, "notes": ["Charges from +1 to −3 were calculated, in a supercell of 48 atoms whose images lie 10.1 Å apart. There, at one mean-value k-point, away from Γ, VASP relaxed 19 defect structures with PBEsol, and then, with r²SCAN, the best at each charge that the defect held. A relaxation stops, often at its first step in the second functional, once it is predicted to gain under 4 meV more in the first or 8 meV in the second, and that gain is counted. One that runs out of steps may have up to 50 meV left. The size correction (after Kumagai and Oba) uses a static permittivity of 9.5 to 10.0 by axis.", "Only the nearest neighbours are listed, so longer bonds may be left out.", "The remaining notes are on the crystal's structure and ground state.", "Another structure of this formula, one from our own calculations in space group I-4, lies 34 meV per atom below the crystal.", "r²SCAN puts Cu's and Ag's filled d levels too high, so such a compound's gap is typically 0.6 to 1.1 eV too narrow, and can close."], "structure": {"cell": {"a": 5.312, "c": 11.176}, "sites": [["Cu", "4d", 0, 0.5, 0.25], ["Be", "2a", 0, 0, 0], ["Si", "2b", 0, 0, 0.5], ["Se", "8i", 0.247, 0.247, 0.1187]], "relaxed_in": "r²SCAN", "starting_structure": "a calculated one, made by putting other elements into a structure from the Materials Project or the Crystallography Open Database and relaxing it with the learned potential PET-OMat"}, "values": {"host_band_gap_eV": 1.7, "stable_charges": [1, -1], "transition_levels": [{"charges": "+1/-1", "above_valence_band_eV": 0.6, "below_conduction_band_eV": 1.1}]}, "ground_state": {"method": "r²SCAN", "program": "our DFT code", "energy_above_hull_meV_per_atom": 37, "magnetic_order": "none"}, "notes_on_the_results": {"notes": ["VASP then ran HSE06 on three of the defect's structures and on the perfect cell, with the atoms held. Those are the states that were stable in r²SCAN or might become so, and the hybrid hasn't tested any other charge. The valence-band top is the perfect cell's highest level, moved by r²SCAN's step from its k-point to the true top, and the gap of 1.7 eV is HSE06's by our DFT code.", "As the Fermi level rises through the gap, the defect's charge goes from +1 to −1. (+1/−1) lies 0.60 eV above the valence-band top and 1.10 eV below the conduction-band bottom. It takes more than one electron at once (negative U), and there the charge 0 lies 0.52 eV higher by a hydrogen-like estimate.", "Counting from the valence-band top, the study from r²SCAN's energies, in the same gap, has (+1/−1) at 0.49 eV.", "At a charge of +1, it has 1 Si at 1.61 Å, where Se had 1 Be at 2.28 Å, 1 Si at 2.32 Å and 2 Cu at 2.38 Å (of which 2 Cu are now 3.28 Å away and 1 Be is now 3.46 Å away), and lies 0.9 Å off the site. At a charge of −1, it has 1 Be at 1.47 Å and 2 Cu at 2.37 to 2.51 Å, where Se had 1 Be at 2.28 Å, 1 Si at 2.32 Å and 2 Cu at 2.38 Å (of which 1 Si is now 3.12 Å away), and lies 1.1 Å off the site, and 2 Cu atoms have moved 1.3 Å off their sites."], "on_the_method": {"known_error": "Twenty donors' levels were 0.13 eV from measured ones on average, but the eight deeper than 0.1 eV were 0.3 off and the worst 1.2."}}, "run_times": {"this_property": ["Our DFT code, r²SCAN single point (8 atoms, 75 k-points): 9 s on 4 vCPUs (AMD EPYC).", "Our DFT code, HSE06 single point with band energies (8 atoms, 5×5×5 k-mesh, bands at 5 k-points): 1.8 min on 16 vCPUs (AMD EPYC).", "Our DFT code, r²SCAN single point with band energies (8 atoms, 147 k-points, bands at 4 k-points): 9 s on 4 vCPUs (AMD EPYC).", "Our DFT code, r²SCAN DFPT Γ-point phonons, permittivity and Born charges with their ground state (8 atoms, 147 k-points, 9×9×9 k-mesh for the density and further k-points of its own for the field's response): 55 s on 16 vCPUs (AMD EPYC).", "pydefect, finite-size charge corrections, 23 runs: 2 to 3 s each on 4 vCPUs, summing to 49 s.", "Its runs, timed or not, include those on the perfect crystal, and the semilocal search for the defect's structures."]}}